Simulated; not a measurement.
{"formula": "Bi2Fe4O9", "space_group": "Pbam", "property": "the band gap in LAK, TASK, mTASK or HLE17, semilocal stand-ins for a hybrid", "method": {"name": "a meta-GGA made for gaps, starting from the crystal as relaxed in r²SCAN+U (U = 2.5 eV on Fe)", "program": "VASP 6.6.1", "settings": {"functional": "mTASK"}, "run_in": "mTASK", "in_general": "Each meta-GGA is self-consistent on the ground state's structure and magnetic order, without spin–orbit coupling. Against measured gaps, our mean signed errors for s–p semiconductors and for insulators over 4.5 eV were: TASK +0.1 and −0.5 eV, mTASK +0.4 and +0.5, LAK −0.2 and −2.4, HLE17 −0.3 and −1.7, and r²SCAN −0.6 and −2.5. All were low for oxides with empty d shells, and TASK averaged −0.7 in oxides and fluorides. VASP gives the levels, and our own scripts find the band edges. Any check in GPAW calls Libxc through a wrapper of our own for LAK and HLE17, and makes some of its PAW files afresh.", "caveats": ["With Tl, Pb or Bi, mTASK's gaps lay 1.0 eV over the measured ones on average in our six tests, partly for want of spin–orbit coupling."]}, "notes": ["With Tl, Pb or Bi, mTASK's gaps lay 1.0 eV over the measured ones on average in our six tests, partly for want of spin–orbit coupling."], "values": {"band_gap_in_mTASK_in_eV": 2.96, "excess_of_the_least_direct_gap_over_the_band_gap_in_mTASK_in_eV": 0}, "structure": {"cell": {"a": 8.036, "b": 8.462, "c": 6.036}, "sites": [["Bi", "4g", 0.1796, 0.3245, 0], ["Fe", "4e", 0, 0, 0.2592], ["Fe", "4h", 0.1474, 0.6638, 0.5], ["O", "2d", 0, 0.5, 0.5], ["O", "4g", 0.1503, 0.0692, 0], ["O", "4h", 0.134, 0.0931, 0.5], ["O", "8i", 0.1304, 0.7938, 0.2415]], "relaxed_in": "r²SCAN+U (U = 2.5 eV on Fe)", "starting_structure": "a measured one from the Crystallography Open Database"}, "notes_on_the_results": {"notes": ["Band gap in mTASK, by VASP, on the structure and in the magnetic order that r²SCAN+U gave: 2.96 eV, direct. That is in the zone of the magnetic cell, which is twice as large as the crystal's primitive cell and folds its bands.", "Band gap in r²SCAN+U itself, by our DFT code in the ground state: 2.60 eV, indirect.", "Moments within atomic spheres in mTASK: Fe 3.77 to 4.04 μB (r²SCAN+U has 3.68 to 3.95), O 0.00 to 0.17 μB (r²SCAN+U has 0.00 to 0.18)."]}, "run_times": {"this_calculation": ["VASP, mTASK ground state and band-edge search, including its r²SCAN start (60 atoms, 16 k-points, spin-polarised): 5.7 h on 60 vCPUs (AMD EPYC)."]}}